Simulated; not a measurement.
{"formula": "CdSc2S4", "space_group": "Fd-3m", "property": "the gap and the moments in a hybrid functional", "method": {"name": "a hybrid functional, starting from the crystal as relaxed in r²SCAN", "program": "dft", "settings": {"hybrid": "r2SCANh"}, "run_in": "r²SCANh", "as_run": ["The DFT code calculated the crystal as relaxed in r²SCAN, with no atom moved, in r²SCANh, which has 10% exact exchange at every range, with the rest of exchange and correlation from r²SCAN."], "in_general": "Bands and any moments are made self-consistent in the hybrid from the ground state's magnetic order, with atoms held and without spin–orbit coupling. The less a crystal screens, the more exact exchange it needs. In our tests against 125 nonmagnetic solids' measured gaps, HSE06 was mostly nearer where PBE0 gave under 5 eV, which averaged 0.5 too wide. PBE0 was nearer above. Beyond 6.5 eV both fell short. The DFT code gives the levels and the moments, and our own scripts find the band edges among them."}, "notes": ["The DFT code calculated the crystal as relaxed in r²SCAN, with no atom moved, in r²SCANh, which has 10% exact exchange at every range, with the rest of exchange and correlation from r²SCAN."], "values": {"band_gap_by_r²SCANh_in_eV": 1.98}, "structure": {"origin_choice": 2, "cell": {"a": 10.774}, "sites": [["Cd", "8a", 0.125, 0.125, 0.125], ["Sc", "16d", 0.5, 0.5, 0.5], ["S", "32e", 0.2603, 0.2603, 0.2603]], "relaxed_in": "r²SCAN", "starting_structure": "a calculated one from the Materials Project"}, "notes_on_the_results": {"notes": ["Band gap (r²SCANh): 1.98 eV, direct, at Γ. r²SCAN's own gap is 1.36 eV, and direct."]}, "run_times": {"this_calculation": ["r²SCANh single point (14 atoms, 4×4×4 k-mesh): 16 s on 16 vCPUs (AMD EPYC)."]}}